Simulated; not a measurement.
{"formula": "Na3LiNiSeO6", "space_group": "C2", "property": "relaxed structure and formation energy", "method": {"name": "r²SCAN+U (U = 2.4 eV on Ni)", "program": "dft", "known_error": "On oxides and halides with a U in our tests, it missed measured formation enthalpies by 0.03 eV per atom and volumes by 1% on average. Its competing phases and elements may have used any of our builds. Put on one zero, their energies agreed within 0.13 meV per atom in nine of ten, but about one magnetic run in fifty ended in another state."}, "notes": ["A learned potential took the relaxation's first steps, and DFT finished it. No distortion of lower symmetry was looked for, except any that an order of spins or orbitals brings, so the crystal may be unstable against one.", "The hull is built from a list of measured and predicted phases of these elements, in the same method. Most of those were relaxed by a learned potential and then loosely by DFT, which in a few left the potential's cell as it was.", "The energies of the metals with a U, and of O₂, F₂ and Cl₂, each have a shift that is fitted to measured formation enthalpies.", "A label such as Na1 counts that element's sites, in the structure's order.", "Our list of phases has no other structure of this formula, so none was compared.", "In our tests on oxides of divalent Mn or Ni, the gap in r²SCAN with a U was mostly too narrow, by up to 1.8 eV.", "r²SCAN+U can choose the wrong magnetic order, or give one to a crystal that really has none."], "caution": "Some of these results are doubtful; see the notes after them.", "structure": {"cell": {"a": 5.17, "b": 8.932, "c": 5.507, "beta": 108.54}, "sites": [["Na", "2a", 0, 0, 0], ["Na", "2a", 0, 0.3201, 0], ["Na", "2a", 0, 0.6704, 0], ["Li", "2b", 0, 0.163, 0.5], ["Ni", "2b", 0, 0.8307, 0.5], ["Se", "2b", 0, 0.4966, 0.5], ["O", "4c", 0.2086, 0.6457, 0.6976], ["O", "4c", 0.2181, 0.3512, 0.6983], ["O", "4c", 0.2255, 0.4936, 0.3041]], "relaxed_in": "r²SCAN+U (U = 2.4 eV on Ni)", "before_relaxation": {"source": "a calculated one from the Open Quantum Materials Database", "space_group": "C2", "cell": {"a": 5.176, "b": 8.951, "c": 5.495, "beta": 108.32}, "sites": [["Na", "2a", 0, 0, 0], ["Na", "2a", 0, 0.3174, 0], ["Na", "2a", 0, 0.6712, 0], ["Li", "2b", 0, 0.162, 0.5], ["Ni", "2b", 0, 0.8302, 0.5], ["Se", "2b", 0, 0.4958, 0.5], ["O", "4c", 0.2101, 0.6466, 0.6985], ["O", "4c", 0.2202, 0.3491, 0.6999], ["O", "4c", 0.228, 0.4925, 0.3007]]}}, "values": {"formation_energy_eV_per_atom": -1.559, "energy_above_hull_meV_per_atom": 19, "band_gap_eV": 2.3, "gap_is_direct": false, "least_direct_gap_eV": 2.32, "density_g_per_cm3": 4.26, "volume_Å3_per_atom": 10.05, "magnetic_order": "ferromagnetic", "kind_of_order_is_decided_in_this_method": false, "net_moment_μB_per_formula_unit": 2.0, "dimensions_of_bonding": 3, "is_polar": true, "nearest_neighbours_Å": {"Se–O": 1.82, "Ni–O": 2.08, "Li–O": 2.12, "Na–O": 2.26}, "neighbours": {"Na1, Na2 and Na3": "6 O at 2.26 to 2.52 Å [NaO₆ octahedron, uneven bonds, angles 69 to 110°]", "Li": "6 O (4 at 2.12 and 2 at 2.13 Å) [LiO₆ octahedron, angles 75 to 99°]", "Ni": "6 O (4 at 2.08 and 2 at 2.09 Å) [NiO₆ octahedron, angles 75 to 98°]", "Se": "6 O (2 at 1.82 and 4 at 1.84 Å) [SeO₆ octahedron]", "O1, O2 and O3": "1 Se at 1.82 to 1.84 Å, 1 Ni at 2.08 to 2.09 Å, 1 Li at 2.12 to 2.13 Å and 3 Na at 2.26 to 2.52 Å"}, "shortest_distances_of_other_pairs_Å": {"Na–Na": 2.86, "Li–Ni": 2.97, "Na–Li": 3.09, "Na–Ni": 3.1}, "lowest_mixture_of_other_formulas": [{"formula": "NaNiO2", "space_group": "C2/m", "share_of_atoms": 0.333, "formation_energy_eV_per_atom": -1.359, "structure_is_from": "the Materials Project"}, {"formula": "Na2SeO4", "space_group": "Fddd", "share_of_atoms": 0.292, "formation_energy_eV_per_atom": -1.574, "structure_is_from": "the Materials Project"}, {"formula": "Na2SeO3", "space_group": "P2_1/c", "share_of_atoms": 0.25, "formation_energy_eV_per_atom": -1.647, "structure_is_from": "the Materials Project"}, {"formula": "Li2O", "space_group": "Fm-3m", "share_of_atoms": 0.125, "formation_energy_eV_per_atom": -2.031, "structure_is_from": "the Materials Project"}], "energy_above_that_mixture_meV_per_atom": 19}, "notes_on_the_results": {"notes": ["Another state ties with parallel spins, which are shown by convention.", "The lowest orders that were compared lie within 1 meV per magnetic atom of each other, so in this method the crystal would order only below about 10 K, if at all, unless other pairs of spins couple more strongly.", "Through its 6 O, each Na shares edges with 6 Na, 2 Li, 2 Ni and 2 Se, and corners with 2 Li, 2 Ni and 2 Se. Through its 6 O, Li shares edges with 6 Na, 3 Ni and 3 Se, and corners with 6 Na. Through its 6 O, Ni shares edges with 6 Na, 3 Li and 3 Se, and corners with 6 Na. Through its 6 O, Se shares edges with 6 Na, 3 Li and 3 Ni, and corners with 6 Na.", "The formation energy is relative to bcc Na, bcc Li, Ni's fitted energy, trigonal Se and O₂'s fitted energy.", "The magnetic order is undecided, since the lowest states are too close to rank with confidence.", "The gap depends on the order: in r²SCAN+U and on the same k-points, another state, with opposed spins and no net moment, has a gap that is 0.05 eV wider.", "Occupations of the d shells' natural orbitals, out of 1 for each spin, with U = 2.4 eV on Ni: Ni, majority 1.00 × 4, 0.99 and minority 0.99 × 3, 0.16 × 2.", "The band gap is indirect, from a point near k = (0, 0, 0.38) to Γ. Both edges of the gap belong to the majority spin. The least direct gap within one spin lies at Γ. Here k is in the reciprocal axes of the conventional cell."]}, "run_times": {"relaxation_and_ground_state": ["The learned potential PET-OMat, first guess at the structure, which DFT may not use (12 atoms): 9 s on 4 vCPUs (Intel Xeon).", "r²SCAN+U single point, 7 runs: from 9 s (12 atoms, 60 k-points, light settings) to 23 s (24 atoms, 32 k-points, spin-polarised, light settings) on 4 vCPUs (Intel Xeon), summing to 2.2 min.", "r²SCAN+U single point, 5 runs (spin-polarised): from 8 s (24 atoms, 32 k-points, light settings) to 41 s (24 atoms, 180 k-points) on 16 vCPUs (AMD EPYC), summing to 86 s.", "r²SCAN+U relaxation (12 atoms, 84 k-points, spin-polarised, 6 steps): 12 s on 16 vCPUs (AMD EPYC).", "r²SCAN+U single point with band energies, 2 runs (12 atoms, 360 k-points, spin-polarised): 19 s (bands at 15 k-points) and 24 s (bands at 152 k-points) on 16 vCPUs (AMD EPYC).", "Together these used 47 vCPU-minutes."]}}